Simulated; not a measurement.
{"formula": "AgAu", "space_group": "Pmmn", "property": "orbital make-up of the electronic states", "method": {"name": "r²SCAN, with Löwdin's projections of the states", "program": "our DFT code", "known_error": "In our tests on 61 crystals, our DFT code and VASP agreed within 0.05 eV on a centre and 1 point on a share nine times in ten, but another choice of orbitals often changes a share by 10 to 60% of itself, and typically moves a centre by 0.1 eV, or by 0.3 for an early metal's d and 0.7 for a metal's p."}, "notes": ["Our DFT code projects the states on free atoms' orbitals, made orthogonal by Löwdin's method, and our own script averages over energy, so counts and shares are approximate.", "A shell's centre is the mean energy of the middle 80% of its filled states, over all its element's atoms, and its marks are the means around their 10% and 90% points. Its count includes its share of the bonds, so a formally empty shell has one too.", "Energies are from the Fermi level, and states are counted down to −12 eV. A shell may have gaps between its marks, so its centre is a mean and needn't be a level. Weight in a distant band can pull a mark far out, and the centre too.", "Densities of states are of both spins, and are converged to about 5%, except beside narrow peaks and in dips. Those at the Fermi level are averaged over about 0.1 eV, so beside a steep edge they take in its tail.", "These states are calculated without spin–orbit coupling, which would split Au 5d."], "caution": "Some of these results are doubtful; see the notes after them.", "structure": {"origin_choice": 2, "cell": {"a": 2.884, "b": 4.806, "c": 5.027}, "sites": [["Ag", "2a", 0.25, 0.25, 0.0866], ["Au", "2b", 0.25, 0.75, 0.4113]], "relaxed_in": "r²SCAN", "starting_structure": "a calculated one from the Alexandria database"}, "values": {"filled_shells": {"Ag 4d": {"electrons_per_atom": 9.9, "centre_eV": -4.68, "lower_mark_eV": -6.2, "upper_mark_eV": -3.0}, "Au 5d": {"electrons_per_atom": 9.8, "centre_eV": -4.31, "lower_mark_eV": -6.2, "upper_mark_eV": -2.6}}, "states_at_the_fermi_level_per_eV_per_atom": 0.27, "mean_states_per_eV_per_atom_in_ranges_from_the_fermi_level": {"−1.5 to 0 eV": 0.24, "−0.3 to 0 eV": 0.25, "0 to 0.3 eV": 0.27, "0 to 1.5 eV": 0.26}, "shares_at_the_fermi_level_percent": {"Au 5d": 14, "Ag 4d": 7, "the rest": 79}, "states_at_the_fermi_level_per_eV_per_atom_of_its_element": {"Ag 4d": 0.041, "Au 5d": 0.076}}, "ground_state": {"method": "r²SCAN", "program": "our DFT code", "energy_above_hull_meV_per_atom": 26, "magnetic_order": "none"}, "notes_on_the_results": {"notes": ["Within 1.5 eV of the Fermi level the density of states, per eV and atom and averaged over about 0.1 eV, is highest (0.29) at +0.30 eV. Within 1.5 eV of the Fermi level it is lowest (0.23) at +0.95 eV.", "The rest of the states lies in shells that aren't named, such as most elements' outer s, or in no orbital, as between the atoms. At the Fermi level it is so large that the named shells are a poor description. Most metals' empty p shells aren't projected on, so their neighbours' counts and shares take in part of that weight.", "The remaining notes are on the crystal's structure and ground state.", "The crystal lies 26 meV per atom above another structure of this formula, one built by analogy with a form of CuAu, in space group P4/mmm."]}, "run_times": {"this_property": ["Our DFT code, r²SCAN single point with density of states (4 atoms, 672 k-points, 4,186-point k-mesh for the density of states): 54 s on 4 vCPUs (Intel Xeon)."]}}